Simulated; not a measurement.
{"formula": "C22H34O4", "space_group": "P-1", "property": "band gap", "method": {"name": "HSE06, without phonons or spin–orbit coupling, but for the values that name the coupling", "program": "dft", "known_error": "In our tests on crystals of molecules or rare-gas atoms, HSE06's gap was 2 to 4.6 eV narrower than our G₀W₀'s and 3.8 narrower than one measured band gap, though 0.3 above one edge of absorption."}, "notes": ["HSE06's band edges were sought on its k-mesh, at points where the ground state's bands lie at or near their edges, and where its own levels pointed to a narrower gap. So a place that symmetry doesn't fix is usually taken from those bands, and is only rough.", "Coordinates of k are in the reciprocal axes of the conventional cell."], "values": {"band_gap_eV": 5.94, "gap_type": "indirect", "valence_top_at": "zone-boundary point k = (0, 0.5, 0)", "conduction_bottom_at": "zone-boundary point k = (0, 0, 0.5)", "least_direct_gap_eV": 6.02, "least_direct_gap_at": "near k = (0.04, −0.24, 0.35)", "band_gap_with_spin_orbit_eV": 5.94}, "structure": {"cell": {"a": 6.697, "b": 8.183, "c": 9.054, "alpha": 70.45, "beta": 80.52, "gamma": 78.24}, "sites": [["C", "2i", 0.0123, 0.0129, 0.2324], ["C", "2i", 0.0383, 0.1711, 0.6908], ["C", "2i", 0.1009, 0.664, 0.8732], ["C", "2i", 0.1708, 0.8373, 0.7755], ["C", "2i", 0.2266, 0.3199, 0.457], ["C", "2i", 0.2337, 0.2057, 0.7329], ["C", "2i", 0.2744, 0.3697, 0.5943], ["C", "2i", 0.3452, 0.878, 0.838], ["C", "2i", 0.4106, 0.0508, 0.7434], ["C", "2i", 0.4346, 0.7712, 0.9645], ["C", "2i", 0.4839, 0.4233, 0.5746], ["H", "2i", 0.0285, 0.353, 0.1766], ["H", "2i", 0.0506, 0.6599, 0.9952], ["H", "2i", 0.0926, 0.736, 0.2784], ["H", "2i", 0.0829, 0.0218, 0.1123], ["H", "2i", 0.1282, 0.0327, 0.2946], ["H", "2i", 0.1343, 0.819, 0.572], ["H", "2i", 0.1714, 0.4342, 0.3603], ["H", "2i", 0.158, 0.4804, 0.6088], ["H", "2i", 0.2247, 0.5543, 0.8725], ["H", "2i", 0.2025, 0.2344, 0.845], ["H", "2i", 0.3603, 0.2431, 0.4102], ["H", "2i", 0.3895, 0.6453, 0.0328], ["H", "2i", 0.3955, 0.6879, 0.4291], ["H", "2i", 0.4693, 0.0467, 0.6241], ["H", "2i", 0.4405, 0.192, -0.0025], ["H", "2i", 0.4636, 0.9283, 0.2057], ["H", "2i", 0.5023, 0.5392, 0.3225], ["O", "2i", 0.0659, 0.2145, 0.5208], ["O", "2i", 0.2487, 0.8308, 0.6202]], "relaxed_in": "r²SCAN+rVV10", "starting_structure": "a measured one from the Crystallography Open Database"}, "ground_state": {"method": "r²SCAN+rVV10", "program": "dft", "energy_above_hull_meV_per_atom": 139, "band_gap_eV": 4.68, "magnetic_order": "none"}, "notes_on_the_results": {"notes": ["Spin–orbit coupling doesn't change the gap in r²SCAN on this structure, and so is taken not to change HSE06's.", "The remaining notes are on the crystal's structure and ground state.", "Its volume ends 6% smaller than in the measured structure from which it began. The calculation leaves out thermal and zero-point expansion."]}, "run_times": {"this_property": ["HSE06 single point with band energies (60 atoms, 12 k-points, bands at 7 k-points): 26 s on 16 vCPUs (AMD EPYC).", "r²SCAN single point, 2 runs (60 atoms): 7 s (24 k-points) and 11 s (96 k-points) on 16 vCPUs (AMD EPYC).", "r²SCAN single point with band energies, 3 runs (60 atoms, 24 k-points): from 15 s (bands at 58 k-points) to 16 s (bands at 92 k-points) on 16 vCPUs (AMD EPYC), summing to 46 s.", "r²SCAN+SOC single point with band energies (60 atoms, 24 k-points, with a search for the band edges over many further k-points): 21 s on 16 vCPUs (AMD EPYC).", "Together these used 30 vCPU-minutes.", "Of these, the runs added for a study of the band edges with spin–orbit coupling (methods run: r²SCAN, r²SCAN+SOC) used 23 vCPU-minutes.", "A calculation may also rest on runs that weren't added for it."]}}